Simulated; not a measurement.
{"formula": "AgCrHfS4", "space_group": "Imma", "property": "surface energy and band edges", "of": {"face": "(0 0 1)", "terminations": ["2 S, with 2 Hf at 0.14 Å beneath it as cut", "Ag, with Cr2S4 at 1.17 Å beneath it as cut"]}, "method": {"name": "r²SCAN on a slab, with HSE06 for the band edges that are marked so", "program": "dft", "known_error": "Magnets with a gap are untested, and on ten faces of other crystals ionisation energies were on average 0.8 eV too low in r²SCAN and 0.4 eV off in HSE06, and up to 1.7 and 1.1 too low."}, "notes": ["The slab was started in the crystal's magnetic order, and no other was tried at the face.", "The band edges are the crystal's own, and leave out the face's states in the gap, which either side may hold.", "The moments are sizes, for each element's outermost atoms, however deep those lie. Each is within a sphere whose radius is about 0.4 of its atom's shortest bond, so a change in that bond at the face changes the value by that alone.", "The cut breaks 3.6 Ag–S (2.50 Å), 3.6 Cr–S (2.46 Å) and 3.6 Hf–S (2.54 Å) bonds per nm², for the two new faces together.", "The slab's two sides differ, so its energy and stress are their means, and any pair of numbers is in the order of the terminations.", "The slab's atoms weren't shaken in DFT, so any distortion that orders the orbitals at the face may have been missed. In our tests with a U on six faces whose ions have a choice of orbitals, shaking lowered two surface energies, by 12 and 23%.", "The slab is bare and stoichiometric. A learned potential (PET-OMat) chose its cut and starting positions, from which r²SCAN relaxed it, with its middle held. A reconstruction may have been missed.", "The values leave out spin–orbit coupling.", "The remaining notes are on the crystal's structure and ground state.", "r²SCAN can choose the wrong magnetic order, or give one to a crystal that really has none."], "caution": "Some of these results are doubtful; see the notes after them.", "structure": {"cell": {"a": 7.363, "b": 7.47, "c": 10.381}, "sites": [["Ag", "4e", 0, 0.25, 0.6371], ["Cr", "4c", 0.25, 0.25, 0.25], ["Hf", "4a", 0, 0, 0], ["S", "8h", 0, 0.0348, 0.2436], ["S", "8i", 0.2352, 0.25, 0.0132]], "relaxed_in": "r²SCAN", "starting_structure": "a calculated one from the Materials Project", "slab": {"atoms": 56, "thickness_A": 20.8, "surface_cell": {"a": 7.36, "b": 7.47, "gamma": 90.0}}}, "values": {"mean_surface_energy_J_per_m2": 0.64, "ionisation_energy_eV": [5.85, 5.69], "electron_affinity_eV": [4.79, 4.64], "ionisation_energy_hse06_eV": [6.18, 6.06], "electron_affinity_hse06_eV": [4.56, 4.43], "filled_surface_states_above_valence_top_eV": 0.42, "mean_tensile_surface_stress_averaged_over_directions_N_per_m": 0.4, "outer_atoms_move_out_from_slab_middle_A": [{"S": 0.07}, {"Ag": -0.89}], "moment_within_spheres_of_topmost_atoms_μB": [{"Cr": 2.77}, {"Cr": 2.68}], "their_moment_within_spheres_in_the_crystal_μB": [{"Cr": 2.79}, {"Cr": 2.79}]}, "ground_state": {"method": "r²SCAN", "program": "dft", "energy_above_hull_meV_per_atom": 3, "magnetic_order": "antiferromagnetic"}, "notes_on_the_results": {"notes": ["The surface stress isn't converged with thickness: a thinner slab gives 0.6 N/m.", "Another cut of this face, which the learned potential puts about as low or lower, wasn't calculated to the end or failed a check.", "The remaining notes are on the crystal's structure and ground state.", "Learned potentials relaxed some other structures of this formula and put them higher, and DFT didn't calculate them, so one may still be lower.", "Without a U, the gap in r²SCAN of a compound with moments on an open d shell can be several times too narrow."]}, "run_times": {"this_property": ["The learned potential PET-OMat, first guess at the structure, which DFT may not use (28 atoms): 11 s on 4 vCPUs (AMD EPYC).", "The learned potential PET-OMat, screening and relaxations of candidate slabs, 4 runs: from 95 s (at most 96 atoms, 1 face) to 7.7 min (at most 168 atoms, 5 faces) on 16 vCPUs, summing to 16 min.", "r²SCAN single point, 14 runs (spin-polarised): from 8 s (28 atoms, 3×3×3 k-mesh) to 8.8 min (56 atoms, 224 k-points) on 16 vCPUs, summing to 31 min.", "r²SCAN single point, 4 runs (spin-polarised): from 83 s (28 atoms, 20 k-points) to 7.7 min (28 atoms, 72 k-points) on 4 vCPUs, summing to 15 min.", "r²SCAN relaxation in a fixed cell, 5 runs (spin-polarised, cell with vacuum): from 50 s (28 atoms, 9 k-points, 5 steps) to 11 min (84 atoms, 6 k-points, 6 steps) on 16 vCPUs (Intel Xeon), summing to 23 min.", "r²SCAN relaxation in a fixed cell (56 atoms, 4 k-points, spin-polarised, cell with vacuum, 5 steps): 6 s on one H100 GPU.", "r²SCAN single point with band energies, 3 runs (spin-polarised, cell with vacuum): from 3.0 min (56 atoms, 16 k-points, bands at 16 k-points) to 11 min (84 atoms, 4 k-points, bands at 14 k-points) on 16 vCPUs (Intel Xeon), summing to 23 min.", "r²SCAN single point with band energies (28 atoms, 18 k-points, bands at 1 k-point, spin-polarised): 61 s on 4 vCPUs (Intel Xeon).", "HSE06 single point with band energies (28 atoms, 18 k-points, bands at 2 k-points, spin-polarised): 2.0 min on 32 vCPUs (Intel Xeon).", "HSE06 single point, 3 runs (spin-polarised, cell with vacuum): from 4.7 min (28 atoms, 9 k-points) to 29 min (56 atoms, 6 k-points) on 16 vCPUs (Intel Xeon), summing to 42 min.", "Together these used 38 vCPU-hours and 6 s of an H100.", "These runs were for 4 cuts of its faces together."]}}